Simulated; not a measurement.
{"formula": "La2AgAl4Si3", "space_group": "P-4m2", "property": "relaxed structure and formation energy", "method": {"name": "r²SCAN", "program": "dft", "known_error": "On alloys and other crystals with few anions or none in our tests, it missed measured formation enthalpies by 0.05 eV per atom and volumes by 1.5% on average. Its competing phases and elements may have used any of our builds. Put on one zero, their energies agreed within 0.13 meV per atom in nine of ten, but about one magnetic run in fifty ended in another state."}, "notes": ["The hull is built from a list of measured and predicted phases of these elements, in the same method. Most of those were relaxed by a learned potential and then loosely by DFT, which in a few left the potential's cell as it was.", "In our tests the cohesive energies of 22 transition metals missed by 0.4 eV per atom on average, and a compound carries its elements' errors in proportion.", "The states at the Fermi level are averaged over about 0.1 eV.", "A label such as Al1 counts that element's sites, in the structure's order.", "The formation energy is relative to double hcp La, fcc Ag, fcc Al and diamond Si.", "Our list of phases has no other structure of this formula, so none was compared."], "values": {"formation_energy_eV_per_atom": -0.363, "energy_above_hull_meV_per_atom": 113, "cohesive_energy_eV_per_atom": 4.27, "band_gap_eV": 0.0, "states_at_fermi_level_per_eV_per_atom": 0.37, "unenhanced_sommerfeld_coefficient_mJ_per_K2_per_mol_of_atoms": 0.88, "density_g_per_cm3": 4.83, "volume_Å3_per_atom": 19.88, "magnetic_order": "none", "dimensions_of_bonding": 3, "is_polar": false, "nearest_neighbours_Å": {"Al–Si": 2.55, "Ag–Al": 2.58, "La–Al": 3.28}, "neighbours": {"La": "8 Al (4 at 3.28 and 4 at 3.47 Å), 6 Si (4 at 3.28 and 2 at 3.45 Å) and 2 Ag at 3.45 Å", "Ag": "4 Al at 2.58 Å, 4 Si at 3.02 Å and 4 La at 3.45 Å [distorted cuboctahedron]", "Al1 and Al2": "4 Si at 2.59 Å, 4 Al at 3.02 Å and 4 La at 3.47 Å", "Al3": "3 Si (1 at 2.55 and 2 at 2.58 Å), 2 Ag at 2.58 Å and 4 La at 3.28 Å", "Si1": "4 Al at 2.58 Å, 4 Ag at 3.02 Å and 4 La at 3.45 Å [distorted cuboctahedron]", "Si2": "5 Al (1 at 2.55 and 4 at 2.59 Å) and 4 La at 3.28 Å"}, "lowest_mixture_of_other_formulas": [{"formula": "LaAg2Al4Si", "space_group": "P4/nmm", "share_of_atoms": 0.4, "formation_energy_eV_per_atom": -0.341, "structure_is_by_analogy": true}, {"formula": "La3Al4Si6", "space_group": "P-3m1", "share_of_atoms": 0.325, "formation_energy_eV_per_atom": -0.523, "structure_is_from": "the Materials Project"}, {"formula": "LaAlSi", "space_group": "I4_1md", "share_of_atoms": 0.15, "formation_energy_eV_per_atom": -0.745, "structure_is_from": "the Materials Project"}, {"formula": "LaAl2Si2", "space_group": "P-3m1", "share_of_atoms": 0.125, "formation_energy_eV_per_atom": -0.459, "structure_is_from": "the Materials Project"}], "energy_above_that_mixture_meV_per_atom": 113}, "structure": {"cell": {"a": 4.271, "c": 10.898}, "sites": [["La", "2g", 0, 0.5, 0.2486], ["Ag", "1a", 0, 0, 0], ["Al", "1c", 0.5, 0.5, 0.5], ["Al", "1d", 0, 0, 0.5], ["Al", "2g", 0, 0.5, 0.868], ["Si", "1b", 0.5, 0.5, 0], ["Si", "2g", 0, 0.5, 0.6341]], "relaxed_in": "r²SCAN", "before_relaxation": {"source": "a calculated one from the Alexandria database", "space_group": "P-4m2", "cell": {"a": 4.213, "c": 11.239}, "sites": [["La", "2g", 0, 0.5, 0.2529], ["Ag", "1a", 0, 0, 0], ["Al", "1c", 0.5, 0.5, 0.5], ["Al", "1d", 0, 0, 0.5], ["Al", "2g", 0, 0.5, 0.8652], ["Si", "1b", 0.5, 0.5, 0], ["Si", "2g", 0, 0.5, 0.6389]]}}, "notes_on_the_results": {"notes": ["DFT reaches this structure both by itself and after a learned potential has taken the relaxation's first steps. No distortion of lower symmetry was looked for, except any that an order of spins or orbitals brings, so the crystal may be unstable against one.", "No lower state came from starting with parallel or opposed spins."]}, "run_times": {"relaxation_and_ground_state": ["The learned potential PET-MAD, first guess at the structure, which DFT may not use (10 atoms): 13 s on 4 vCPUs (AMD EPYC).", "r²SCAN single point, 9 runs (10 atoms): from 13 s (196 k-points, light settings) to 38 s (192 k-points, spin-polarised, light settings) on 4 vCPUs (Intel Xeon), summing to 3.7 min.", "r²SCAN single point, 4 runs (20 atoms, spin-polarised, light settings): from 23 s (96 k-points) to 33 s (98 k-points) on 16 vCPUs (Intel Xeon), summing to 1.8 min.", "r²SCAN relaxation, 2 runs (10 atoms): 20 s (100 k-points, 5 steps) and 29 s (196 k-points, 6 steps) on 4 vCPUs (Intel Xeon).", "r²SCAN relaxation (10 atoms, 432 k-points, 5 steps): 24 s on 16 vCPUs (Intel Xeon).", "r²SCAN single point with band energies (10 atoms, 256 k-points, bands at 121 k-points): 11 s on 16 vCPUs (Intel Xeon).", "Together these used 57 vCPU-minutes."]}}